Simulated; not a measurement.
{"material": "bilayer TaFeTe₄", "family": "van der Waals bilayers", "design": {"layer": "TaFeTe4"}, "joint": "bilayer TaFeTe₄", "method": "Two layers in vacuum, at 0 K, with their atoms and lattice relaxed in r²SCAN+rVV10 (PAW, 500 eV, and 700 eV for the lattice). They are also pressed up to 1.2 Å closer and relaxed again, and the lower minimum is kept. Stiffnesses are those between the layers' centres of mass, with each plane of atoms free to move as a whole, and that for shear is the mean of two directions. The parted layers keep the joint's lattice. Where a crystal has two unlike gaps that alternate, only one is calculated. Band gaps are found on a k-mesh, where any spin–orbit shift is r²SCAN's, and any shift to HSE06 is interpolated from a mesh that may be coarser. Energies and forces have no spin–orbit coupling or dipole correction. No other stacking, magnetic order or charge-density wave is sought.", "check_against_measurements": {"summary": "Against the shear modes of few-layer graphene, hBN and 18 stacks of chalcogenides, measured by Raman scattering or pump and probe, the mean shear stiffness was 38% off in a change between two of them, and it met the check's bar only without Bi₂Te₃ (Zhao et al., 2014), which had been set aside beforehand. It was too low in every case, and by 26 to 62% in the tellurides, among them MnBi₂Te₄ (Bartram et al., 2022), the only magnet or ternary, and one crystal's softer direction was threefold off (Froehlicher et al., 2017). Against breathing modes the normal stiffness was too low in 17 of 20 crystals, and most of its error is from Bi₂Te₃ and MnBi₂Te₄, whose measurements others contradict. The gap was 0.15 Å wider on average than 26 bulk crystals' (Crystallography Open Database), or 0.08 Å without the four whose outermost atoms are pnictogens. The work of separation missed its bar, and at 0.19 J/m² off in a change did no better than predicting none.", "properties": {"shear stiffness": {"bar": "met", "least_change_taken_as_resolved": "40%"}, "normal stiffness": {"bar": "missed, with an error in a change of 76% on all 20 crystals, against a bar of 28%, and 104% for predicting no change", "least_change_taken_as_resolved": "80%"}, "gap between the layers": {"bar": "missed, with an error in a change of 0.33 Å, against a bar of 0.15, and 0.64 for predicting no change", "least_change_taken_as_resolved": "0.35 Å"}}, "failed": {"work of separation": "an error in a change of 0.19 J/m², against a bar of 0.10 and 0.19 for predicting no change"}}, "start": "The layers began as they lie in a library's structure of the crystal, which a learned potential had relaxed. The library doesn't list that structure as measured. Their gap began at 3.08 Å. Once relaxed, they were pressed 1.2 Å closer and relaxed again, which led to the same energy, within 0.002 J/m².", "spins": "The spins began parallel. The cell's moment is 3.79 μB.", "k_mesh": [15, 5], "values": {"normal_stiffness_GPa_per_nm": 53.5, "breathing_mode_per_cm": 23.5, "breathing_mode_share_of_rigid_motion": 1.0, "shear_stiffness_GPa_per_nm": 18.2, "shear_modes_per_cm": [10.9, 16.1], "gap_between_outermost_nuclei_angstrom": 2.815, "nearest_atoms": "Te–Te", "nearest_distance_angstrom": 3.84, "work_of_separation_J_per_m2": 0.362, "rigid_pull_angstrom_and_J_per_m2": [[-0.3615, 0.0516], [-0.1815, 0.0111], [-0.0015, 0.0], [0.1785, 0.0078], [0.3585, 0.0269], [0.5385, 0.0523], [0.7185, 0.0803], [0.8985, 0.1087], [1.0785, 0.1361]], "one_layer_as_it_lies_in_the_joint": {"method": "HSE06 without spin–orbit coupling", "band_gap_eV": 0}, "bilayer": {"method": "r²SCAN+rVV10, as HSE06 gave no result, without spin–orbit coupling", "band_gap_eV": 0}}, "structure_before_relaxing": {"lattice_angstrom": [[3.5938, 0.0, 0.0], [0.0, 12.6015, 0.0], [0.0, 0.0, 25.92]], "symbols": ["Ta", "Te", "Fe", "Te", "Te", "Te", "Ta", "Te", "Te", "Te", "Fe", "Te", "Ta", "Te", "Fe", "Te", "Te", "Te", "Te", "Te", "Ta", "Fe", "Te", "Te"], "positions_angstrom": [[1.797, 0.735, 9.476], [0.0, 11.735, 7.928], [0.0, 3.041, 9.328], [0.0, 1.495, 11.418], [1.797, 10.739, 10.91], [1.797, 2.528, 7.49], [0.0, 9.142, 9.35], [1.797, 4.425, 10.667], [0.0, 5.441, 8.185], [1.797, 8.356, 7.418], [1.797, 6.823, 9.516], [0.0, 7.359, 11.341], [0.0, 11.866, 16.561], [0.0, 10.074, 14.575], [1.797, 9.56, 16.413], [1.797, 11.107, 18.502], [0.0, 1.862, 17.995], [1.797, 0.866, 15.013], [0.0, 8.176, 17.752], [1.797, 7.16, 15.269], [1.797, 3.46, 16.435], [0.0, 5.778, 16.601], [1.797, 5.243, 18.426], [0.0, 4.246, 14.502]], "layer": [0, 0, 0, 0, 0, 0, 0, 0, 0, 0, 0, 0, 1, 1, 1, 1, 1, 1, 1, 1, 1, 1, 1, 1]}, "structure": {"lattice_angstrom": [[3.6551, 0.0, 0.0], [0.0, 12.4643, 0.0], [0.0, 0.0, 25.92]], "symbols": ["Ta", "Te", "Fe", "Te", "Te", "Te", "Ta", "Te", "Te", "Te", "Fe", "Te", "Ta", "Te", "Fe", "Te", "Te", "Te", "Te", "Te", "Ta", "Fe", "Te", "Te"], "positions_angstrom": [[1.828, 0.677, 9.632], [0.0, 11.622, 8.069], [0.0, 3.027, 9.455], [0.0, 1.406, 11.534], [1.828, 10.61, 11.062], [1.828, 2.461, 7.647], [0.0, 9.087, 9.516], [1.828, 4.344, 10.815], [0.0, 5.415, 8.256], [1.828, 8.382, 7.594], [1.828, 6.732, 9.635], [0.0, 7.269, 11.467], [0.0, 11.79, 16.415], [0.0, 9.994, 14.444], [1.828, 9.435, 16.258], [1.828, 11.065, 18.328], [0.0, 1.872, 17.846], [1.828, 0.824, 14.86], [0.0, 8.116, 17.616], [1.828, 7.059, 15.048], [1.828, 3.362, 16.253], [0.0, 5.739, 16.406], [1.828, 5.172, 18.216], [0.0, 4.109, 14.349]], "layer": [0, 0, 0, 0, 0, 0, 0, 0, 0, 0, 0, 0, 1, 1, 1, 1, 1, 1, 1, 1, 1, 1, 1, 1]}, "run_times": ["r²SCAN+rVV10 relaxation of the lattice in the DFT code, 3 runs (24 atoms): 2,042 to 4,217 s each on 16 vCPUs (AMD EPYC, Intel Xeon).", "r²SCAN+rVV10 relaxation, 3 runs (12 to 24 atoms): 346 to 886 s each on 16 vCPUs (Intel Xeon).", "r²SCAN+rVV10 single points, 78 runs (24 atoms): 123 to 662 s each on 16 vCPUs (AMD EPYC, Intel Xeon).", "r²SCAN+rVV10 band edges, 4 runs (12 to 24 atoms): 62 to 655 s each on 16 vCPUs (AMD EPYC).", "HSE06 band edges (12 atoms): 1,828 s on 16 vCPUs (AMD EPYC).", "a step, with no result as it passed its time limit: 28,804 s on 16 vCPUs (AMD EPYC)."]}